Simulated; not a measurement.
{"formula": "Pb4Fe3O8Br", "space_group": "P4/mmm", "property": "refractive index and optical absorption", "method": {"name": "r²SCAN+U by independent particles, moved to HSE06's gap, without excitons, local fields, phonons or spin–orbit coupling", "program": "dft", "known_error": "We have no test on magnets, and in our tests on 54 other crystals with direct gaps over 1.2 eV, it missed the refractive index measured below the gap by 3% on average."}, "notes": ["In a magnet one shift for all transitions is crude, and those within an ion's own shell, which colour many such crystals, are missing. If p, d or f levels of Pb form a band edge, spin–orbit coupling mixes them, which can brighten a weak or forbidden transition, though not one that parity forbids, and can shrink the spread between polarisations.", "The onsets share the error of HSE06's gap. In our tests on 44 magnetic insulators of 3d metals, HSE06 missed the measured gap, mostly an edge of absorption, by 0.7 eV on average, and was usually too wide.", "The remaining notes are on the crystal's structure and ground state.", "In our tests on oxides, the gap in r²SCAN with a U missed measured ones by 0.5 eV on average, and was about as often too wide as too narrow.", "With spin–orbit coupling a gap in r²SCAN+U is usually too narrow, so it needn't be nearer the real one than the gap without.", "r²SCAN+U can choose the wrong magnetic order, or give one to a crystal that really has none."], "caution": "Some of these results are doubtful; see the notes after them.", "structure": {"cell": {"a": 3.933, "c": 15.661}, "sites": [["Pb", "2g", 0, 0, 0.1131], ["Pb", "2g", 0, 0, 0.3704], ["Fe", "1c", 0.5, 0.5, 0], ["Fe", "2h", 0.5, 0.5, 0.2499], ["O", "2f", 0, 0.5, 0], ["O", "2h", 0.5, 0.5, 0.1311], ["O", "4i", 0, 0.5, 0.2811], ["Br", "1d", 0.5, 0.5, 0.5]], "relaxed_in": "r²SCAN+U (U = 2.5 eV on Fe)", "starting_structure": "a calculated one from the Materials Cloud three-dimensional crystals database, as copied in the data set Massive Atomic Diversity"}, "values": {"refractive_index_at_long_wavelengths": 2.47, "electronic_permittivity": 6.09, "refractive_index_at_589_nm": 2.62, "refractive_index_at_589_nm_by_polarisation": {"across c": 2.63, "along c": 2.6}, "birefringence_at_long_wavelengths": 0.021, "birefringence_at_589_nm": 0.03, "abbe_number": 12, "onset_of_direct_absorption_at_1_per_μm_eV": 2.92, "onset_above_band_gap_eV": 0.2, "onset_of_direct_absorption_at_10_per_μm_eV": 3.64, "direct_absorption_at_589_nm_per_μm": 0, "efficiency_of_an_ideal_solar_cell_0.5_μm_thick_by_direct_absorption_percent": 5.2}, "ground_state": {"method": "r²SCAN+U", "program": "dft", "energy_above_hull_meV_per_atom": 22, "magnetic_order": "antiferromagnetic"}, "notes_on_the_results": {"notes": ["Every transition is moved up by 0.60 eV, which makes the least direct gap 2.78 eV, as in HSE06. The band gap in HSE06 is 2.72 eV, and without phonons nothing is absorbed between the two.", "The transition across r²SCAN+U's least direct gap is weak: its Kane energy 2|p|²/m is 0.51 eV, as a mean over polarisations (0.76 across c and 0.00 along c). That is summed over the 2 transitions within about 0.03 eV of the lowest. The first transition at that point whose mean Kane energy is 1 eV or more lies 0.68 eV higher.", "Some polarisation reaches 1 per μm at 2.88 eV, and at 3.15 eV all of them do, a spread of 0.28 eV. By axis, it is first reached at 2.88 eV across c and 3.15 eV along c. In between, the strongest absorption falls back to 1.3 per μm, at 3.05 eV.", "Up to 10 eV, the mean ε₂, smoothed, has peaks of 9.0 at 5.1 eV, 8.7 at 5.9 eV and 8.6 at 6.6 eV.", "Sunlight (AM1.5G) offers 3.8 mA/cm² above the band gap of 2.72 eV, of which a film 500 nm thick on a mirror, with no reflection at its front, absorbs 2.4 by direct transitions. With only the radiative loss of a perfect absorber with that gap, a film's efficiency would be 5.2%.", "Spin–orbit coupling, which is left out, narrows the band gap by an estimated 0.29 eV, and may move the onsets by as much. The Abbe number would be lower, with the edge so near to blue light.", "The remaining notes are on the crystal's structure and ground state.", "In rougher runs, whose k-points may differ, another magnetic order has nearly the lowest one's energy, and a gap in r²SCAN+U that is about 0.3 eV narrower.", "The ground state's band edges weren't searched for again with spin–orbit coupling, so its gap with that may be too wide."]}, "run_times": {"this_property": ["HSE06 single point with band energies (32 atoms, 25 k-points, bands at 6 k-points, spin-polarised): 91 s on 32 vCPUs (AMD EPYC).", "r²SCAN+U single point with independent-particle optics, 2 runs (32 atoms, 100 k-points, spin-polarised): 73 s (1 k-point for the optics, 77 empty bands) and 25 min (131 empty bands) on 16 vCPUs (AMD EPYC).", "Together these used 7.7 vCPU-hours."]}}